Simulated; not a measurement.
{"formula": "AlSe", "space_group": "P-6m2", "property": "Raman spectrum", "method": {"name": "harmonic modes at Γ, from force constants by displacements in r²SCAN+rVV10, and Born charges and Raman tensors by perturbation theory in r²SCAN, with Placzek's formula for a powder's areas at 532 nm and 300 K, off resonance", "program": "The DFT code, with our own scripts for the modes, their symmetries and their areas", "known_error": "In our tests on 40 insulators, half of 110 measured Raman lines were met within 1.4%, and nine in ten within 7%; the line of largest area was the one that is measured strongest in 8 of 10 crystals (whose spectra we took from memory), and no efficiency was set against a measured one."}, "notes": ["Strongest means of largest area. Widths aren't calculated, and a narrow line may stand taller.", "Only a few kinds of bond are examined in naming a mode's motion, so it may also stretch others.", "Polar modes are given at their transverse frequencies, with only the Raman area that is scattered within about 15 cm⁻¹ of those. Their longitudinal and oblique waves scatter at other frequencies, and are left out of the lines, the total and the shares.", "Stability away from Γ wasn't calculated.", "The remaining notes are on the crystal's structure and ground state.", "The gap in r²SCAN+rVV10 is typically 20 to 30% too narrow, by our tests."], "caution": "Some of these results are doubtful; see the notes after them.", "values": {"lines_allowed_by_symmetry": 11, "strongest_line_cm-1": 135, "strongest_line_percent_of_area": 79, "strongest_line_efficiency_1e-9_per_cm_per_sr": 2400, "total_efficiency_1e-9_per_cm_per_sr": 3000, "lines": [{"frequency_cm-1": 21, "symmetry": "E′", "area_percent_of_strongest": null, "kinetic_energy_and_motion": "Se 74%, Al 26%"}, {"frequency_cm-1": 63, "symmetry": "E″", "area_percent_of_strongest": "<1", "kinetic_energy_and_motion": "Se 78%, Al 22%"}, {"frequency_cm-1": 66, "symmetry": "E″", "area_percent_of_strongest": 12, "kinetic_energy_and_motion": "Se 78%, Al 22%"}, {"frequency_cm-1": 129, "symmetry": "A1′", "area_percent_of_strongest": "<1", "kinetic_energy_and_motion": "Se 94%"}, {"frequency_cm-1": 135, "symmetry": "A1′", "area_percent_of_strongest": 100, "kinetic_energy_and_motion": "Se 94%"}, {"frequency_cm-1": 298, "symmetry": "E′", "area_percent_of_strongest": "<1", "kinetic_energy_and_motion": "Al 75%, Se 25%; stretches Al–Se"}, {"frequency_cm-1": 299, "symmetry": "E′", "area_percent_of_strongest": "<1", "kinetic_energy_and_motion": "Al 74%, Se 26%; stretches Al–Se"}, {"frequency_cm-1": 301, "symmetry": "E″", "area_percent_of_strongest": "<1", "kinetic_energy_and_motion": "Al 78%, Se 22%; stretches Al–Se"}, {"frequency_cm-1": 301, "symmetry": "E″", "area_percent_of_strongest": 2, "kinetic_energy_and_motion": "Al 78%, Se 22%; stretches Al–Se"}, {"frequency_cm-1": 461, "symmetry": "A1′", "area_percent_of_strongest": 5, "kinetic_energy_and_motion": "Al 94%"}, {"frequency_cm-1": 461, "symmetry": "A1′", "area_percent_of_strongest": 5, "kinetic_energy_and_motion": "Al 94%"}], "optical_modes_by_where_symmetry_allows_them": {"Raman": "4A1′ + 4E″", "infrared": "3A2″", "Raman and infrared": "3E′"}, "mean_electronic_permittivity": 5.94}, "structure": {"cell": {"a": 3.747, "c": 16.442}, "sites": [["Al", "2g", 0, 0, 0.0784], ["Al", "2h", "1/3", "2/3", 0.4216], ["Se", "2g", 0, 0, 0.352], ["Se", "2i", "2/3", "1/3", 0.148]], "relaxed_in": "r²SCAN+rVV10", "starting_structure": "a calculated one from the Alexandria database"}, "ground_state": {"method": "r²SCAN+rVV10", "program": "dft", "energy_above_hull_meV_per_atom": 11, "magnetic_order": "none"}, "notes_on_the_results": {"notes": ["Its lines under 50 cm⁻¹ aren't counted among the strongest, in the shares or in the efficiencies. They lie close to the laser's own line, and their areas go nearly as the inverse square of an unsure frequency. As calculated, and in percent of the strongest line above 50 cm⁻¹, the area is 5 at 21 cm⁻¹.", "In the vibration at 135 cm⁻¹, with the largest move of an atom taken as 0.1 Å, the first-order changes of length include +0.03 Å for Al–Se (2.45 Å long) and +0.09 Å for Al–Al (2.58 Å long).", "For the three strongest lines above 50 cm⁻¹, the sites with at least 15% of the kinetic energy are: Se1 (48%) and Se2 (46%) in the A1′ line at 135 cm⁻¹; Se2 (45%) and Se1 (32%) in the E″ line at 66 cm⁻¹; Al1 (94%) in the A1′ line at 461 cm⁻¹. An element's sites are numbered in the structure's order.", "With a least direct gap of only 2.63 eV in r²SCAN+rVV10, the Raman strengths are rough, and in our test a gap of 1.2 eV gave ZnO the wrong strongest line. They grow fast as a gap narrows, so any error in the gap shows in them, and a laser of 2.33 eV that is near the real gap, or above it, gives other strengths, by resonance."]}, "run_times": {"this_property": ["r²SCAN+rVV10 finite-difference Γ-point phonons with their ground state (8 atoms, 98 k-points): 49 s on 16 vCPUs (Intel Xeon).", "r²SCAN DFPT permittivity and Born charges with their ground state (8 atoms, 98 k-points, further k-points of its own for the field's response): 34 s on 4 vCPUs (AMD EPYC).", "r²SCAN DFPT Raman tensors and χ⁽²⁾ with their ground state (8 atoms, 72 k-points, 300-point k-mesh for the density and further k-points of its own for the field's response): 50 s on 16 vCPUs (AMD EPYC).", "Together these used 29 vCPU-minutes."]}}